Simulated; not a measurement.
{"formula": "SmRu2Ge2", "space_group": "I4/mmm", "property": "surface energy and work function", "of": {"face": "(1 0 1)", "termination": "half a plane of Sm, with Ru at 0.98 Å beneath it as cut"}, "method": {"name": "r²SCAN on a slab", "program": "our DFT code", "known_error": "In our r²SCAN tests, work functions were 0.2 eV too low on average and up to 0.7 (37 faces of 16 crystals), and five elements' mean surface energies within 21% of measurement; compounds' are untested."}, "notes": ["The surface stress is rough: in our test on one face of a metal, it went from 0.8 to 1.9 N/m with the mesh and the thickness.", "The cut leaves half of one plane on each side, and a face that ends in a whole plane can have very different values.", "The cut breaks 17.4 Sm–Ge (3.29 Å), 17.4 Sm–Ru (3.27 Å), 8.7 Ru–Ge (2.43 Å) and 8.7 Ru–Ru (3.01 Å) bonds per nm², for the two new faces together.", "The slab is bare and stoichiometric. A learned potential (PET-OMat) chose its cut and starting positions, from which r²SCAN relaxed it. A reconstruction may have been missed, and no other thickness was tried.", "The remaining notes are on the crystal's structure and ground state.", "Sm is calculated as trivalent, with its 4f electrons held in the core, so their moment and levels are left out. Its PAW file is pslibrary's, regenerated with an added f projector that was set by agreement with VASP."], "values": {"surface_energy_J_per_m2": 2.07, "work_function_eV": 3.67, "tensile_surface_stress_averaged_over_directions_N_per_m": 0.5, "outer_atoms_move_out_from_slab_middle_A": {"Sm": -0.4}}, "structure": {"cell": {"a": 4.259, "c": 9.913}, "sites": [["Sm", "2a", 0, 0, 0], ["Ru", "4d", 0, 0.5, 0.25], ["Ge", "4e", 0, 0, 0.3675]], "relaxed_in": "r²SCAN", "starting_structure": "a measured one from the Crystallography Open Database", "slab": {"atoms": 40, "thickness_A": 15.7, "surface_cell": {"a": 4.26, "b": 10.79, "gamma": 90.0}}}, "ground_state": {"method": "r²SCAN", "program": "our DFT code", "energy_above_hull_meV_per_atom": 0, "magnetic_order_without_4f_moments": "none"}, "notes_on_the_results": {"notes": ["Another cut of this face gives 1.96 J/m²."]}, "run_times": {"this_property": ["The learned potential PET-OMat, first guess at the structure, which DFT may not use (5 atoms): 9 s on 4 vCPUs (AMD EPYC).", "The learned potential PET-OMat, screening and relaxations of candidate slabs, 3 runs (at most 112 atoms): from 34 s (1 face) to 2.2 min (12 faces) on 16 vCPUs (AMD EPYC), summing to 3.4 min.", "Our DFT code, r²SCAN relaxation in a fixed cell, 5 runs (cell with vacuum): from 22 s (15 atoms, 81 k-points, 5 steps) to 1.9 min (40 atoms, 36 k-points, 6 steps) on 16 vCPUs (Intel Xeon), summing to 4.8 min.", "Our DFT code, r²SCAN single point, 4 runs: from 64 s (5 atoms, 2,366 k-points) to 2.1 min (5 atoms, 2,275 k-points) on 4 vCPUs (Intel Xeon), summing to 6.0 min.", "Our DFT code, r²SCAN single point, 6 runs: from 26 s (10 atoms, 1,134 k-points) to 97 s (40 atoms, 78 k-points, cell with vacuum) on 16 vCPUs (Intel Xeon), summing to 5.8 min.", "Together these used 4.1 vCPU-hours.", "These runs were for 5 cuts of its faces together."]}}